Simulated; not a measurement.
{"formula": "VB2", "space_group": "P6/mmm", "property": "relaxed structure and ground state", "method": {"name": "r²SCAN+D4", "program": "dft", "in_general": "The crystal is relaxed with density functional theory in a plane-wave PAW code, using r²SCAN+D4, with spin. That is r²SCAN, a meta-GGA functional, with the D4 correction for dispersion forces. DFT starts from a learned potential's guess (PET-MAD or PET-OMat) where that lies near the starting structure, and from the starting structure too where the guess goes far. A few collinear magnetic orders are tried wherever a moment survives, and the relaxation keeps the starting symmetry unless such an order lowers it. All this is at 0 K, for perfectly ordered crystals, without zero-point energy, spin–orbit coupling or a Hubbard U. D4 adds an attraction between pairs of atoms, whose strength goes by their elements, their numbers of neighbours and their estimated charges, and a term for triples. For many elements the pairs' strength can change abruptly with the number of neighbours, which put steps of up to 40 meV per atom in the energies of their measured crystals as we scaled the cells. Such steps turned up with Be, Na, Mg, K, Ca, Cr, Mn, Fe, Co, Ni, Rb, Sr, Tc, Ru, Pd, In, Sn, Cs, Ba, Eu, Re, Os, Tl and Pb, though seldom with some of them. Smaller ones, of up to about 7 meV per atom, also turned up with some of the other elements, most often Mo and W."}, "structure": {"cell": {"a": 2.977, "c": 2.996}, "sites": [["V", "1a", 0, 0, 0], ["B", "2d", "1/3", "2/3", 0.5]], "relaxed_in": "r²SCAN+D4", "starting_structure": "a measured one from the Crystallography Open Database", "before_relaxation": {"space_group": "P6/mmm", "cell": {"a": 2.998, "c": 3.056}, "sites": [["V", "1a", 0, 0, 0], ["B", "2d", "1/3", "2/3", 0.5]]}}, "values": {"volume_Å3_per_atom": 7.67, "density_g_per_cm3": 5.24, "formation_energy_eV_per_atom": -0.824, "band_gap_eV": 0.0, "magnetic_order": "none"}, "measured": ["Measured at 295 K: a = 2.998 Å and c = 3.056 Å (Terlan et al., Acta Crystallographica B, 2015; COD 2107290). The relaxed volume is 3.3% smaller."], "notes_on_the_results": {"notes": ["Relaxed VB₂: space group P6/mmm, 3 atoms in the primitive cell, 7.67 Å³ per atom, 5.24 g/cm³", "Neighbours: V has 12 B at 2.28 Å and 8 V (6 at 2.98 and 2 at 3.00 Å). B has 3 B at 1.72 Å and 6 V at 2.28 Å.", "Formation energy: −0.824 eV per atom, from bcc V (space group Im-3m) and α-rhombohedral B (space group R-3m).", "Magnetism: no moments. No lower state came from starting with parallel or opposed spins.", "Band gap (r²SCAN+D4): none, so it is a metal. The density of states at the Fermi level, averaged over about 0.1 eV, is 0.39 per eV per atom."]}, "run_times": {"this_calculation": ["r²SCAN+D4 single point, 8 runs: from 2 s (3 atoms, 12×12×12 k-mesh, light settings) to 10 s (6 atoms, 864 k-points, spin-polarised, light settings) on 4 vCPUs (AMD EPYC), summing to 47 s.", "r²SCAN+D4 relaxation, 2 runs (3 atoms, 5 steps): 6 s (1,764 k-points) and 14 s (22×22×22 k-mesh) on 4 vCPUs (AMD EPYC).", "r²SCAN+D4 single point with band energies (3 atoms, 13×13×13 k-mesh, bands at 632 k-points): 3 s on 4 vCPUs (AMD EPYC).", "Together these used 4.7 vCPU-minutes."]}}